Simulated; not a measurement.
{"formula": "BaGa2Se4", "space_group": "Cccm", "property": "point defect", "of": {"defect": "interstitial Ba"}, "method": {"name": "r²SCAN+rVV10 supercell at one k-point, searched from several starting structures in PBEsol, corrected for its size, and set against HSE06's band edges", "program": "VASP 6.6.1, with our DFT code for the band edges and the permittivity, and pydefect 0.10.1 for the correction"}, "notes": ["Charges from +2 to 0 were calculated, in a supercell of 56 atoms whose images lie 12.5 Å apart. There, at one mean-value k-point, away from Γ, VASP relaxed four defect structures with PBEsol, and then, with r²SCAN+rVV10, the best at each charge that the defect held. A relaxation stops, often at its first step in the second functional, once it is predicted to gain under 4 meV more in the first or 8 meV in the second, and that gain is counted. One that runs out of steps may have up to 50 meV left. The size correction (after Kumagai and Oba) uses a static permittivity of 8.0 to 10.9 by axis.", "Only its likeliest places were calculated, so a lower one may have been missed. Only the nearest neighbours are listed, so longer bonds may be left out. HSE06 often makes so wide a gap too narrow, by a few tenths of an eV or, in the widest, by over 2 eV, so levels may lie further from one edge or both than is given, and one just inside the true gap may be missed. The edges' error also passes into the formation energies of charged states, and of those with a shallow or localised carrier.", "The remaining notes are on the crystal's structure and ground state.", "The gap in r²SCAN+rVV10 is typically 20 to 30% too narrow, by our tests."], "caution": "Some of these results are doubtful; see the notes after them.", "values": {"host_band_gap_eV": 2.81, "stable_charges": [2, 1], "further_charges_may_be_stable": true, "transition_levels": [{"charges": "+2/+1", "above_valence_band_eV": null, "below_conduction_band_eV": null}], "formation_energy_with_fermi_level_at_valence_band_top_eV": {"+2": -2.26, "+1": null}, "formation_energy_with_fermi_level_in_mid_gap_eV": 0.55, "growth_for_these_energies": {"favours_the_defect": "most", "chemical_potentials_from_elements_at_0_K_eV": {"Ba": -3.51}, "in_equilibrium_with": ["elemental Ga", "solid Ba₂Ga₂Se₅ (structure by analogy)"]}, "opposite_growth": {"chemical_potentials_from_elements_at_0_K_eV": {"Ba": -5.45}, "in_equilibrium_with": ["elemental Se", "solid Ga₂Se₃ from the Materials Project"], "adds_to_formation_energy_eV": 1.93}, "unpaired_electrons": {"+2": 0, "+1": 1}}, "structure": {"cell": {"a": 6.269, "b": 11.285, "c": 11.334}, "sites": [["Ba", "4a", 0, 0, 0.25], ["Ga", "8l", 0.0007, 0.2573, 0], ["Se", "8k", 0.25, 0.25, 0.163], ["Se", "8l", 0.2405, 0.9131, 0]], "relaxed_in": "r²SCAN+rVV10", "starting_structure": "a calculated one from the Materials Project"}, "ground_state": {"method": "r²SCAN+rVV10", "program": "our DFT code", "energy_above_hull_meV_per_atom": 0, "magnetic_order": "none"}, "notes_on_the_results": {"notes": ["Aligned by the mean electrostatic potential, HSE06's valence-band top lies 0.29 eV below r²SCAN+rVV10's, and its conduction-band bottom 0.33 eV above r²SCAN+rVV10's, whose gap is 2.19 eV with the supercell's settings. Unless it is said below, a deep level stays put while those edges move, so its depth changes by that edge's shift.", "It isn't known whether the defect can turn negative.", "At a charge of +2, it has 8 Se at 3.32 to 3.37 Å, 2 Ba at 3.77 Å and 4 Ga at 3.93 Å. At a charge of +1 the defect has the localised electron. 30% of its orbital is on one Ga, with 40% in all on four Se nearby. The Ga's 4 bonds to Se, of 2.40 to 2.46 Å, lengthen by between 0.10 and 0.19 Å.", "From its element at 0 K, whatever else that would form, it costs 3.51 eV less.", "The following capture's numbers are only for information, and aren't settled, since the energy of one of its two charges isn't. At a charge of +1 the defect can capture a hole from the valence-band top, which frees 2.45 eV. The atoms then move, by 4.0 amu^½ Å in mass-weighted distance, and give 0.59 eV to phonons, so the emission peaks at 1.85 eV. Of that relaxation, 0.13 eV is the correction for the cell's size, mostly for the ions' polarisation beyond it. The motion and its forces are only those within the cell. By the forces that set off that motion, the phonons' mean energy is 18 meV, and so the Huang–Rhys factor is 32. That makes the band 0.25 eV wide at half its height in the cold, and 0.42 eV at 300 K. The two states' parabolas cross 1.4 eV up, which is the classical barrier to capture without light. Any error in HSE06's gap passes into these energies.", "At a charge of +1 the electron is loosely trapped. In our tests such ones came out up to 1.1 eV deeper than in HSE06, so that charge's energy and levels aren't settled. Whether a charge more negative than +1 is stable isn't known, since that turns on an energy that this method can't give.", "These numbers aren't settled, and are only for information. With the Fermi level at the valence-band top, the formation energy came out at 0.19 eV at a charge of +1 and 2.94 eV or less at 0. A bound isn't a run's energy, but that of the next charge with a weakly bound carrier added. A localised carrier's energy is from an orbital of the distorted cell without it, and moves with its band edge from r²SCAN to HSE06. Counted from the valence-band top, the runs put the level (+2/+1) at 2.45 eV.", "With the Fermi level less than 1.13 eV above the valence-band top its energy is below zero, so it would form until it had pushed the Fermi level back."], "on_the_method": {"known_error": "This sort of defect wasn't checked systematically, but donors' levels deeper than 0.1 eV were 0.4 eV from measured ones on average, and anion vacancies' 0.6 eV; formation energies were 0.5 eV off for Schottky and Frenkel pairs, nearly all in halides, and a like calculation of neutral oxygen vacancies was 0.8 eV off."}}, "run_times": {"this_property": ["Our DFT code, r²SCAN single point, 2 runs (14 atoms): 8 s (24 k-points) and 24 s (108 k-points) on 4 vCPUs.", "Our DFT code, r²SCAN single point with band energies, 3 runs (14 atoms, 24 k-points): from 9 s (bands at 6 k-points) to 20 s (bands at 50 k-points) on 4 vCPUs, summing to 45 s.", "Our DFT code, HSE06 single point with band energies (14 atoms, 24 k-points, bands at 2 k-points): 2.6 min on 16 vCPUs (Intel Xeon).", "Our DFT code, r²SCAN single point with band energies (14 atoms, 75 k-points, bands at 4 k-points): 24 s on 4 vCPUs (Intel Xeon).", "Our DFT code, r²SCAN DFPT Γ-point phonons, permittivity and Born charges with their ground state (14 atoms, 48 k-points, further k-points of its own for the field's response): 2.1 min on 16 vCPUs (Intel Xeon).", "pydefect, finite-size charge corrections, 7 runs: 2 to 4 s each on 4 vCPUs, summing to 18 s.", "Its runs, timed or not, include those on the perfect crystal, and any on an element, but not those behind its hull of competing phases."]}}